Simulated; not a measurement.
{"formula": "HoUSe4", "space_group": "C2/m", "property": "band gap", "method": {"name": "HSE06, without phonons or spin–orbit coupling", "program": "our DFT code", "known_error": "We have no test on such magnets, and in our tests on four magnetic dioxides of actinides HSE06 missed the measured gap by 0.3 eV on average."}, "notes": ["Whether the gap is direct is judged in the zone of the magnetic cell, which is twice as large as the crystal's primitive cell and folds its bands.", "Real 4f levels can lie within the gap, and absorb light below it.", "Spin–orbit coupling, which is left out, splits a partly filled f shell, and may change this gap markedly.", "The remaining notes are on the crystal's structure and ground state.", "Ho is calculated as trivalent, with its 4f electrons held in the core, so their moment and levels are left out. Its PAW file is pslibrary's, regenerated with an added f projector that was set by agreement with VASP.", "A partly filled 5f shell has several states in r²SCAN, and a calculation can end in one that is up to 0.1 eV per atom above the lowest, with another gap and another ranking of the magnetic orders.", "The ground state's moments on uranium are the spins alone, without the orbital moments that spin–orbit coupling brings. The real moments on uranium, and their order, may be quite different, or they may vanish.", "r²SCAN puts the filled 5f levels of uranium too high and the empty ones too low, so the real gap may be much wider than r²SCAN's.", "The ground state's values with spin–orbit coupling are our DFT code's without it, plus the changes that VASP finds in r²SCAN, since our DFT code can't add it with our PAW files that hold 4f electrons in the core.", "r²SCAN+rVV10 can choose the wrong magnetic order, or give one to a crystal that really has none."], "caution": "The crystal's structure or ground state is in some doubt; see the notes after the results.", "structure": {"cell": {"a": 12.512, "b": 4.133, "c": 7.002, "beta": 101.07}, "sites": [["Ho", "2a", 0, 0, 0], ["U", "2d", 0, 0.5, 0.5], ["Se", "4i", 0.1228, 0, 0.3857], ["Se", "4i", 0.3776, 0, 0.1347]], "relaxed_in": "r²SCAN+rVV10", "starting_structure": "a calculated one from the Alexandria database"}, "values": {"band_gap_eV": 1.7, "gap_type": "indirect", "least_direct_gap_eV": 1.74, "band_gap_with_spin_orbit_eV": null}, "ground_state": {"method": "r²SCAN+rVV10", "program": "our DFT code", "energy_above_hull_meV_per_atom": 62, "band_gap_eV": 0.95, "band_gap_with_spin_orbit_eV": 0.82, "magnetic_order_without_4f_moments": "antiferromagnetic"}, "notes_on_the_results": {"notes": ["HSE06 with spin–orbit coupling isn't set up here for magnets. The change that the coupling makes in VASP's r²SCAN would leave a gap of 1.57 eV, but what it does to this partly filled shell there needn't hold in HSE06.", "The remaining notes are on the crystal's structure and ground state.", "The ground state's band edges weren't searched for again with spin–orbit coupling, so its gap with that may be too wide."]}, "run_times": {"this_property": ["Our DFT code, HSE06 single point with band energies, 2 runs (12 atoms, 24 k-points, bands at 9 k-points, spin-polarised): 16 to 27 min each on 16 vCPUs (Intel Xeon).", "Our DFT code, PBEsol+U single point, 2 runs (12 atoms, 12 k-points, spin-polarised): 20 to 36 s each on 4 vCPUs (Intel Xeon).", "Our DFT code, PBEsol+U search for the lowest filling of the orbitals (12 atoms, 12 k-points, spin-polarised, light settings): 34 s on 4 vCPUs (Intel Xeon).", "Together these used 12 vCPU-hours."]}}